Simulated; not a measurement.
{"formula": "LiEuPSe4", "space_group": "Ama2", "property": "relaxed structure and ground state", "method": {"name": "r²SCAN+rVV10", "program": "dft", "in_general": "The crystal is relaxed with density functional theory in a plane-wave PAW code, using r²SCAN+rVV10, with spin. That is r²SCAN, a meta-GGA functional, with the nonlocal rVV10 term for dispersion forces. DFT starts from a learned potential's guess (PET-MAD or PET-OMat) where that lies near the starting structure, and from the starting structure too where the guess goes far. A few collinear magnetic orders are tried wherever a moment survives, and the relaxation keeps the starting symmetry unless such an order lowers it. All this is at 0 K, for perfectly ordered crystals, without zero-point energy, spin–orbit coupling or a Hubbard U.", "caveats": ["r²SCAN can make the volume of a compound of divalent Eu 5% too small. It also binds trivalent Eu too weakly, by about 0.6 eV for each Eu atom beyond its usual error, in our test against measurement."]}, "notes": ["r²SCAN can make the volume of a compound of divalent Eu 5% too small. It also binds trivalent Eu too weakly, by about 0.6 eV for each Eu atom beyond its usual error, in our test against measurement."], "caution": "Some of these results are doubtful; see the notes after them.", "values": {"volume_Å3_per_atom": 25.14, "density_g_per_cm3": 4.77, "formation_energy_eV_per_atom": -1.049, "cohesive_energy_eV_per_atom": 3.67, "band_gap_eV": 0.12, "least_direct_gap_eV": 0.12, "magnetic_order": "antiferromagnetic", "net_spin_moment_μB_per_formula_unit": 0.0, "largest_atomic_spin_moment_μB": 6.83}, "structure": {"cell": {"a": 9.756, "b": 9.84, "c": 7.331}, "sites": [["Li", "4a", 0, 0, 0], ["Eu", "4a", 0, 0, 0.4737], ["P", "4b", 0.25, 0.2097, 0.9842], ["Se", "4b", 0.25, 0.0231, 0.1605], ["Se", "4b", 0.25, 0.3909, 0.1619], ["Se", "8c", 0.0594, 0.209, 0.8175]], "relaxed_in": "r²SCAN+rVV10", "starting_structure": "a calculated one from the Materials Project", "before_relaxation": {"space_group": "Ama2", "cell": {"a": 9.713, "b": 10.012, "c": 7.593}, "sites": [["Li", "4a", 0, 0, 0], ["Eu", "4a", 0, 0, 0.4746], ["P", "4b", 0.25, 0.2159, 0.9989], ["Se", "4b", 0.25, 0.0291, 0.1695], ["Se", "4b", 0.25, 0.3995, 0.1691], ["Se", "8c", 0.0569, 0.213, 0.8348]]}}, "notes_on_the_results": {"notes": ["Relaxed LiEuPSe₄: space group Ama2, 14 atoms in the primitive cell, 25.14 Å³ per atom, 4.77 g/cm³", "Neighbours: Li has 4 Se (2 at 2.52 and 2 at 2.72 Å) and 1 Eu at 3.47 Å [LiSe₄, with angles of 87, 116, 120 and 129°]. Eu has 8 Se at 3.00 to 3.36 Å and 1 Li at 3.47 Å. P has 4 Se (1 at 2.21, 2 at 2.23 and 1 at 2.24 Å). Se1 has 1 P at 2.24 Å, 2 Li at 2.72 Å and 2 Eu at 3.36 Å. Se2 has 1 P at 2.21 Å and 2 Eu at 3.00 Å. Se3 has 1 P at 2.23 Å, 1 Li at 2.52 Å and 2 Eu at 3.14 and 3.30 Å. The shortest Eu–P distance is 3.76 Å.", "Formation energy: −1.049 eV per atom, from bcc Li (space group Im-3m), distorted bcc Eu (space group Cmme, antiferromagnetic in r²SCAN+rVV10), black P (space group Cmce; measured enthalpies usually start from red P or else from white P, which lies higher) and trigonal Se (space group P3_121).", "Magnetism: antiferromagnetic, with no net moment. Spins are parallel out to 4.88 Å, and opposed in all of the Eu–Eu pairs at 6.14 Å and in none at 7.33 Å. The spins form alternating (010) layers, 4.9 Å apart. The pairs that Se bridges at over 140° are Eu–Se–Eu at 6.14 Å (145°), all opposed. The moments within atomic spheres, whose radii are about 0.4 of each atom's shortest bond and so grow with it, are Eu ±6.83 μB.", "This is the lowest state found from nine collinear starts. On the structure relaxed from parallel spins, rougher runs with fewer k-points give the states these energies in meV per Eu, by the share of Eu–Eu pairs that are opposed: this order (none at 4.88 Å and all at 6.14 Å), −2.1; none at 4.88 Å and half at 6.14 Å, −1.7; half at 4.88 Å and half at 6.14 Å, −1.4; all at 4.88 Å and none at 6.14 Å, −1.3; parallel, 0. With the full k-points, and relaxed only where that promised a gain, this state lies 2.9 meV per Eu below parallel spins. Relaxing this order promised next to no gain, so its structure is the one to which the parallel start relaxed. The list leaves out further states, from −1.2 up.", "Band gap (r²SCAN+rVV10): 0.12 eV, direct. That is in the zone of the magnetic cell, which is twice as large as the crystal's primitive cell and folds its bands. But r²SCAN puts europium's filled 4f states too high, so the real gap may be much wider."], "on_the_method": {"caveats": ["Band gap (r²SCAN+rVV10): 0.12 eV, direct. That is in the zone of the magnetic cell, which is twice as large as the crystal's primitive cell and folds its bands. But r²SCAN puts europium's filled 4f states too high, so the real gap may be much wider."]}}, "run_times": {"this_calculation": ["r²SCAN+rVV10 single point (14 atoms, 32 k-points, spin-polarised): 30 s on 4 vCPUs (AMD EPYC).", "r²SCAN+rVV10 single point, 15 runs (spin-polarised): from 19 s (28 atoms, 48 k-points, light settings) to 65 s (28 atoms, 64 k-points, light settings) on 16 vCPUs, summing to 8.5 min.", "r²SCAN+rVV10 relaxation (14 atoms, 108 k-points, spin-polarised, 6 steps): 46 s on 16 vCPUs (AMD EPYC).", "r²SCAN+rVV10 single point with band energies, 2 runs (28 atoms, 128 k-points, spin-polarised): 79 s (bands at 8 k-points) and 3.2 min (bands at 55 k-points) on 16 vCPUs (AMD EPYC).", "Together these used 3.7 vCPU-hours."]}}